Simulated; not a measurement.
{"formula": "HfTaNi6", "space_group": "P-6m2", "property": "orbital make-up of the electronic states", "method": {"name": "r²SCAN, with Löwdin's projections of the states", "program": "our DFT code", "known_error": "In our tests on 61 crystals, our DFT code and VASP agreed within 0.05 eV on a centre and 1 point on a share nine times in ten, but another choice of orbitals often changes a share by 10 to 60% of itself, and typically moves a centre by 0.1 eV, or by 0.3 for an early metal's d and 0.7 for a metal's p."}, "notes": ["Our DFT code projects the states on free atoms' orbitals, made orthogonal by Löwdin's method, and our own script averages over energy, so counts and shares are approximate.", "A shell's centre is the mean energy of the middle 80% of its filled states, over all its element's atoms, and its marks are the means around their 10% and 90% points. Its count includes its share of the bonds, so a formally empty shell has one too.", "Energies are from the Fermi level, and states are counted down to −12 eV, or −17 for Hf 5d and Ta 5d. A shell may have gaps between its marks, so its centre is a mean and needn't be a level. Weight in a distant band can pull a mark far out, and the centre too.", "Densities of states are of both spins, and are converged to about 5%, except beside narrow peaks and in dips. Those at the Fermi level are averaged over about 0.1 eV, so beside a steep edge they take in its tail.", "The rest of the states lies in shells that aren't named, such as most elements' outer s, or in no orbital, as between the atoms. Most metals' empty p shells aren't projected on, so their neighbours' counts and shares take in part of that weight.", "These states are calculated without spin–orbit coupling, which would split Hf 5d and Ta 5d."], "structure": {"cell": {"a": 5.156, "c": 4.26}, "sites": [["Hf", "1a", 0, 0, 0], ["Ta", "1d", "1/3", "2/3", 0.5], ["Ni", "3j", 0.5047, 0.4953, 0], ["Ni", "3k", 0.8246, 0.1754, 0.5]], "relaxed_in": "r²SCAN", "starting_structure": "a calculated one, made by putting other elements into a structure from the Materials Project or the Crystallography Open Database and relaxing it with the learned potential PET-OMat"}, "values": {"filled_shells": {"Hf 5d": {"electrons_per_atom": 3.3, "centre_eV": -3.44, "lower_mark_eV": -5.4, "upper_mark_eV": -1.3}, "Ta 5d": {"electrons_per_atom": 4.1, "centre_eV": -3.51, "lower_mark_eV": -5.3, "upper_mark_eV": -1.3}, "Ni 3d": {"electrons_per_atom": 8.8, "centre_eV": -2.39, "lower_mark_eV": -4.1, "upper_mark_eV": -1.1}}, "states_at_the_fermi_level_per_eV_per_atom": 0.4, "mean_states_per_eV_per_atom_in_ranges_from_the_fermi_level": {"−1.5 to 0 eV": 1.08, "−0.3 to 0 eV": 0.46, "0 to 0.3 eV": 0.46, "0 to 1.5 eV": 0.72}, "shares_at_the_fermi_level_percent": {"Ni 3d": 57, "Ta 5d": 17, "Hf 5d": 8, "the rest": 17}, "states_at_the_fermi_level_per_eV_per_atom_of_its_element": {"Hf 5d": 0.26, "Ta 5d": 0.55, "Ni 3d": 0.3}}, "ground_state": {"method": "r²SCAN", "program": "our DFT code", "energy_above_hull_meV_per_atom": 14, "magnetic_order": "none"}, "notes_on_the_results": {"notes": ["Within 1.5 eV of the Fermi level the density of states, per eV and atom and averaged over about 0.1 eV, is highest (2.67) at the lower end of that range. Within 1.5 eV of the Fermi level it is lowest (0.087) at −0.40 eV."]}, "run_times": {"this_property": ["Our DFT code, r²SCAN single point with density of states (8 atoms, 8×8×8 k-mesh, 3,600-point k-mesh for the density of states): 74 s on 4 vCPUs (AMD EPYC)."]}}